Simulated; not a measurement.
{"formula": "Zn4B6O13", "space_group": "I-43m", "property": "surface energy and band edges", "of": {"face": "(3 1 0)", "terminations": ["O, with Zn (out of ZnO) at 0.12 Å, ZnBO (out of ZnB2O) at 0.38 Å, O at 0.65 Å and 3 O at 1.04 Å beneath it as cut", "O, with B (out of ZnB2O) at 0.34 Å, O (out of ZnO) at 0.66 Å and 2 B at 0.93 Å beneath it as cut"]}, "method": {"name": "r²SCAN on a slab", "program": "dft"}, "notes": ["The cut isn't flat, but goes round some atoms.", "The slab's two sides differ, so its energy and stress are their means, and any pair of numbers is in the order of the terminations.", "The slab is bare and stoichiometric. A learned potential (PET-OMat) chose its cut.", "The remaining notes are on the crystal's structure and ground state.", "The gap in r²SCAN is typically 20 to 30% too narrow, by our tests."], "caution": "Some of these results are doubtful; see the notes after them.", "structure": {"cell": {"a": 7.462}, "sites": [["Zn", "8c", 0.1527, 0.1527, 0.1527], ["B", "12d", 0.25, 0.5, 0], ["O", "2a", 0, 0, 0], ["O", "24g", 0.14, 0.14, 0.4151]], "relaxed_in": "r²SCAN", "starting_structure": "a measured one from the Crystallography Open Database", "slab": {"atoms": 184, "thickness_A": 18.9, "surface_cell": {"a": 7.46, "b": 12.38, "gamma": 107.5}}}, "values": {"mean_surface_energy_J_per_m2": null, "ionisation_energy_eV": null, "electron_affinity_eV": null}, "ground_state": {"method": "r²SCAN", "program": "dft", "energy_above_hull_meV_per_atom": 0, "magnetic_order": "none"}, "notes_on_the_results": {"notes": ["As cut, the slab has an electric field inside, from a polar cut or from charge that passes between its sides, and it wasn't relaxed. Another termination of this face needn't have one. Such a field tilts a slab's levels, and makes its energy depend on its thickness. So its figures are unreliable, and none is given as a value.", "The cut breaks 6.8 B–O (1.47 Å) and 6.8 Zn–O (1.96 to 1.97 Å) bonds per nm², for the two new faces together."], "on_the_method": {"known_error": "None applies, since it gives no value."}}, "run_times": {"this_property": ["The learned potential PET-OMat, first guess at the structure, which DFT may not use (23 atoms): 10 s on 4 vCPUs (Intel Xeon).", "The learned potential PET-OMat, screening and relaxations of candidate slabs, 6 runs: from 92 s (at most 128 atoms, 1 face) to 5.0 min (at most 128 atoms, 5 faces) on 16 vCPUs, summing to 17 min.", "r²SCAN single point, 25 runs: from 12 s (92 atoms, 2 k-points, cell with vacuum) to 12 min (184 atoms, 40 k-points, cell with vacuum) on 16 vCPUs (AMD EPYC), summing to 63 min.", "r²SCAN single point, 7 runs: from 11 s (23 atoms, 48 k-points) to 43 s (46 atoms, 40 k-points) on 4 vCPUs (AMD EPYC), summing to 2.3 min.", "r²SCAN relaxation in a fixed cell, 4 runs (cell with vacuum): from 21 s (46 atoms, 9 k-points, 7 steps) to 98 s (92 atoms, 6 k-points, 14 steps) on 16 vCPUs (AMD EPYC), summing to 3.9 min.", "r²SCAN single point with band energies, 2 runs (cell with vacuum): 45 s (69 atoms, 16 k-points, bands at 20 k-points) and 2.2 min (138 atoms, 8 k-points, bands at 17 k-points) on 16 vCPUs (AMD EPYC).", "r²SCAN single point with band energies, 2 runs (23 atoms, bands at 1 k-point): 6 s (3×3×3 k-mesh) and 7 s (32 k-points) on 4 vCPUs (AMD EPYC).", "HSE06 single point with band energies (23 atoms, 3×3×3 k-mesh, bands at 1 k-point): 11 s on 16 vCPUs (AMD EPYC).", "HSE06 single point, 2 runs (cell with vacuum): 27 s (46 atoms, 4 k-points) and 49 s (92 atoms, 2 k-points) on 16 vCPUs (AMD EPYC).", "Together these used 24 vCPU-hours.", "These runs were for 8 cuts of its faces together."]}}